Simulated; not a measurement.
{"formula": "Mg4TiN4", "space_group": "P-1", "property": "point defect", "of": {"defect": "interstitial H"}, "method": {"name": "HSE06 supercell at one k-point, with the atoms held where r²SCAN left them after a search in PBEsol, and corrected for its size", "program": "VASP 6.6.1, with our DFT code for the band gap and the permittivities, and pydefect 0.10.1 for the correction", "known_error": "Hydrogen's levels were 0.09 eV from measured ones on average in eight semiconductors."}, "notes": ["Charges from +1 to −1 were calculated, in a supercell of 72 atoms whose images lie 10.2 Å apart. There, at one mean-value k-point, away from Γ, VASP relaxed eleven defect structures with PBEsol, and then, with r²SCAN, the best at each charge that the defect held. A relaxation stops, often at its first step in the second functional, once it is predicted to gain under 4 meV more in the first or 8 meV in the second, and that gain is counted. One that runs out of steps may have up to 50 meV left. The size correction (after Kumagai and Oba) uses a static permittivity of 11.7 to 13.0 by axis.", "Only its likeliest places were calculated, so a lower one may have been missed. Only the nearest neighbours are listed, so longer bonds may be left out.", "The remaining notes are on the crystal's structure and ground state.", "The gap in r²SCAN is typically 20 to 30% too narrow, by our tests."], "caution": "Some of these results are doubtful; see the notes after them.", "values": {"host_band_gap_eV": 2.78, "stable_charges": [1, -1], "transition_levels": [{"charges": "+1/-1", "above_valence_band_eV": 2.08, "below_conduction_band_eV": 0.7}]}, "structure": {"cell": {"a": 5.424, "b": 5.443, "c": 8.218, "alpha": 70.68, "beta": 83.59, "gamma": 68.87}, "sites": [["Mg", "2i", 0.2267, 0.3235, 0.2957], ["Mg", "2i", 0.2366, 0.5549, 0.9259], ["Mg", "2i", 0.242, 0.9793, 0.0867], ["Mg", "2i", 0.2548, 0.7401, 0.5028], ["Ti", "2i", 0.2222, 0.1072, 0.7301], ["N", "2i", 0.0063, 0.9148, 0.696], ["N", "2i", 0.01, 0.309, 0.8792], ["N", "2i", 0.3404, 0.3196, 0.5267], ["N", "2i", 0.4929, 0.8088, 0.8915]], "relaxed_in": "r²SCAN", "starting_structure": "a calculated one from the Materials Project"}, "ground_state": {"method": "r²SCAN", "program": "our DFT code", "energy_above_hull_meV_per_atom": 34, "magnetic_order": "none"}, "notes_on_the_results": {"notes": ["VASP then ran HSE06 on three of the defect's structures and on the perfect cell, with the atoms held. Those are the states that were stable in r²SCAN or might become so, and the hybrid hasn't tested any other charge. The valence-band top is the perfect cell's highest level, moved by r²SCAN's step from its k-point to the true top, and the gap of 2.8 eV is HSE06's by our DFT code.", "As the Fermi level rises through the gap, the defect's charge goes from +1 to −1. (+1/−1) lies 2.08 eV above the valence-band top and 0.70 eV below the conduction-band bottom. It takes more than one electron at once (negative U), and there the charge 0 lies 0.66 eV higher by a hydrogen-like estimate.", "Counting from the valence-band top, the study from r²SCAN's energies, in the same gap, has (+1/−1) at 2.05 eV.", "At a charge of +1, it has 1 N at 1.06 Å. At a charge of −1, it has 3 Mg at 1.90 to 2.26 Å.", "HSE06 often makes so wide a gap too narrow, by a few tenths of an eV or, in the widest, by over 2 eV, so levels may lie further from one edge or both than is given, and one just inside the true gap may be missed."]}, "run_times": {"this_property": ["Our DFT code, r²SCAN single point (18 atoms, 60 k-points): 14 s on 4 vCPUs (Intel Xeon 6975P-C).", "Our DFT code, HSE06 single point with band energies (18 atoms, 60 k-points, bands at 1 k-point): 93 s on 16 vCPUs (Intel Xeon).", "Our DFT code, r²SCAN single point with band energies (18 atoms, 120 k-points, bands at 4 k-points): 26 s on 4 vCPUs (Intel Xeon Platinum 8488C).", "Our DFT code, r²SCAN DFPT Γ-point phonons, permittivity and Born charges with their ground state (18 atoms, 75 k-points, further k-points of its own for the field's response): 61 s on 16 vCPUs (AMD EPYC).", "pydefect, finite-size charge corrections, 13 runs: 3 to 4 s each on 4 vCPUs (AMD EPYC), summing to 42 s.", "Its runs, timed or not, include those on the perfect crystal, and the semilocal search for the defect's structures."]}}